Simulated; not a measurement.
{"formula": "Sc3AuZn8", "space_group": "R3m", "property": "plasma frequency and Fermi velocity", "method": {"name": "r²SCAN", "program": "The DFT code and BoltzTraP2 26.3.1", "known_error": "In our tests on 28 metals, its plasma frequencies missed the measured ones by 13% in the median and were mostly too high, most of all in the magnets Fe and FeSn, at 1.7 and 2.6 times the measured."}, "notes": ["BoltzTraP2 interpolated the bands from 2128 irreducible k-points. The sums over the Fermi surface are at 300 K, without spin–orbit coupling. The plasma frequency is Drude's, unscreened. All electrons are taken to have one mean free path λ, which isn't calculated. Correlations that make electrons heavier are left out."], "values": {"plasma_frequency_eV": 2.97, "rms_fermi_velocity_1e5_m_per_s": 3.46, "resistivity_times_mean_free_path_1e-16_ohm_m2": 20.5, "lowest_plasma_frequency_eV": 2.7, "highest_plasma_frequency_eV": 3.1, "resistivity_times_mean_free_path_along_best_axis_1e-16_ohm_m2": 18.4, "resistivity_times_mean_free_path_along_worst_axis_1e-16_ohm_m2": 26.4}, "structure": {"cell": {"a": 5.126, "c": 25.334}, "sites": [["Sc", "3a", 0, 0, 0], ["Sc", "3a", 0, 0, 0.1257], ["Sc", "3a", 0, 0, 0.5068], ["Au", "3a", 0, 0, 0.6269], ["Zn", "3a", 0, 0, 0.3144], ["Zn", "3a", 0, 0, 0.8152], ["Zn", "9b", 0.1656, 0.8344, 0.3982], ["Zn", "9b", 0.1665, 0.8335, 0.8976]], "relaxed_in": "r²SCAN", "starting_structure": "a calculated one from the Alexandria database"}, "ground_state": {"method": "r²SCAN", "program": "dft", "energy_above_hull_meV_per_atom": 49, "magnetic_order": "none"}, "notes_on_the_results": {"notes": ["The plasma frequency is 3.10 eV in the ab plane and 2.70 along c, with a root mean square of 2.97. On their own k-mesh, these sums have 0.45 states per eV and atom at the Fermi level.", "The resistivity times λ is 18.4 × 10⁻¹⁶ Ω m² in the ab plane and 26.4 along c, with a harmonic mean of 20.5."]}, "run_times": {"this_property": ["r²SCAN single point with band energies (12 atoms, 256 k-points, bands at 58 k-points): 32 s on 4 vCPUs (AMD EPYC).", "r²SCAN single point with band energies, 9 runs (12 atoms, 256 k-points): from 14 s (bands at 132 k-points) to 89 s (bands at 1,064 k-points) on 16 vCPUs (AMD EPYC), summing to 5.6 min.", "BoltzTraP2, band interpolation and Boltzmann transport, 5 runs (12 atoms, 7 bands): from 3 s (58 irreducible k-points) to 29 s (2,128 irreducible k-points) on 4 vCPUs (AMD EPYC), summing to 47 s.", "Together these used 95 vCPU-minutes."]}}